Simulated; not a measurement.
{"formula": "Y4Bi2PTe", "space_group": "P2/m", "property": "plasma frequency and Fermi velocity", "method": {"name": "r²SCAN+rVV10", "program": "The DFT code and BoltzTraP2 26.3.1", "known_error": "In our tests on 28 metals, its plasma frequencies missed the measured ones by 13% in the median and were mostly too high, most of all in the magnets Fe and FeSn, at 1.7 and 2.6 times the measured."}, "notes": ["BoltzTraP2 interpolated the bands from 686 irreducible k-points. The sums over the Fermi surface are at 300 K, without spin–orbit coupling. The plasma frequency is Drude's, unscreened. All electrons are taken to have one mean free path λ, which isn't calculated. Correlations that make electrons heavier are left out."], "values": {"plasma_frequency_eV": 3.4, "rms_fermi_velocity_1e5_m_per_s": 6.87, "resistivity_times_mean_free_path_1e-16_ohm_m2": 29.5, "lowest_plasma_frequency_eV": 3.28, "highest_plasma_frequency_eV": 3.47, "resistivity_times_mean_free_path_along_best_axis_1e-16_ohm_m2": 28.5, "resistivity_times_mean_free_path_along_worst_axis_1e-16_ohm_m2": 30.6}, "structure": {"cell": {"a": 7.489, "b": 4.291, "c": 7.47, "beta": 109.29}, "sites": [["Y", "2m", 0.2284, 0, 0.7301], ["Y", "2n", 0.2347, 0.5, 0.2608], ["Bi", "1a", 0, 0, 0], ["Bi", "1e", 0.5, 0.5, 0], ["P", "1f", 0, 0.5, 0.5], ["Te", "1g", 0.5, 0, 0.5]], "relaxed_in": "r²SCAN+rVV10", "starting_structure": "a calculated one from the Alexandria database"}, "ground_state": {"method": "r²SCAN+rVV10", "program": "dft", "energy_above_hull_meV_per_atom": 74, "magnetic_order": "none"}, "notes_on_the_results": {"notes": ["The plasma frequency is 3.47 eV along b, 3.45 along [101] and 3.28 along [10−1], with a root mean square of 3.40. On their own k-mesh, these sums have 0.27 states per eV and atom at the Fermi level.", "The resistivity times λ is 28.5 × 10⁻¹⁶ Ω m² along [101], 29.5 along b and 30.6 along [10−1], with a harmonic mean of 29.5."]}, "run_times": {"this_property": ["r²SCAN+rVV10 single point with band energies, 5 runs (8 atoms, 224 k-points): from 8 s (bands at 320 k-points) to 23 s (bands at 100 k-points) on 16 vCPUs, summing to 90 s.", "BoltzTraP2, band interpolation and Boltzmann transport, 3 runs (8 atoms, 3 bands): from 3 s (275 irreducible k-points) to 5 s (686 irreducible k-points) on 4 vCPUs (AMD EPYC), summing to 12 s.", "Together these used 25 vCPU-minutes."]}}